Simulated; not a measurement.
{"property": "migration barrier of a dopant or an impurity", "host": "ZnTe", "host_structure": "zinc-blende", "guest": "Be", "defect": "interstitial Be", "charge": 2, "unpaired_electrons": 0, "choice_of_charge": "Only this charge was tried. It needn't be the stable one at a given Fermi level.", "definition": "The highest point of the lowest path that was found on which the guest can travel without end in at least one direction, counted from the defect's lowest form (a form is a relaxed local minimum), at a fixed charge and spin. As for diffusion in equilibrium, the path needn't pass through that form, though a guest that starts there has to get out of it first. The guest may take a host atom's site while that atom stays beside it (within 3.3 Å for the lowest form, unless the path has a lower one, and about 4.7 Å on the way, or 0.3 Å more in the larger cell). It leaves out the energy to form the defect, and any trapping at others.", "method": "Plane-wave PAW DFT in our DFT code, on the host's r²SCAN lattice, with the supercell fixed and all atoms free. Forms were relaxed from many starts and joined by climbing-image elastic bands, in r²SCAN at 420 eV, in 64 sites with 2×2×2 k-points. The search then went on from its low forms and hops in 128 sites with one mean-value k-point. In all it took 76 relaxations and 66 bands in r²SCAN. r²SCAN's barrier is from single points on the deciding structures, at 520 eV with 2×2×2 k-points. HSE06's adds to each of those the change from r²SCAN to HSE06 in the 64-site cell, where both relaxed the forms and the bands. HSE06 had no search of its own. The barrier has no spin polarisation. Single points at 420 eV, with the searches' k-points, then tested the lowest form and the highest saddle against r²SCAN's triplet and, if that lay under 2.5 eV above, against a start with opposite spins. Warnings about magnetism can come from those. A charged cell has a uniform background, and no correction, which would nearly cancel in a barrier. There is no zero-point, thermal, spin–orbit or added dispersion term.", "known_errors": "Against measured barriers of interstitials, r²SCAN missed 13 in covalent semiconductors, mostly silicon, by 0.11 eV on average (at worst 0.75 too low); 5 of H, Li and He in TiO₂, SnO₂ and In₂O₃ by 0.42 eV on average (at worst 1.15 too low); and 10 loosely measured ones, most in nitrides, by 0.43 eV on average (at worst 1.15 too low). HSE06 did about as well. None was of a halogen or in HfO₂, ZrO₂ or Al₂O₃, and a measured barrier can include trapping or be along a harder direction. The search can miss a lower form or path. A second one, with other random starts and twice the effort, moved 3 of 97 barriers by over 0.1 eV. VASP, on the same structures, came within 0.02 eV of 18 r²SCAN barriers of closed-shell defects in hosts with a gap, on average, and 0.11 at worst.", "migration_barrier_eV": {"r2SCAN": 0.72, "HSE06": 0.82}, "r2SCAN_barrier_is_for_travel": "in all three dimensions", "directions": {"about": "These are r²SCAN's as relaxed, and those by extent count from form A. Directions and planes are in the conventional cell, and stand for their equivalents, which together may span more dimensions than one path does. All but the lowest had a lighter search, and so are upper bounds.", "r2SCAN_barriers_by_extent_of_travel_eV": {"in all three dimensions": 0.72}, "if_it_never_rests_on_a_host_site": {"r2SCAN_barrier_eV": 0.69, "from_a_form_whose_r2SCAN_energy_is_eV": 0.03, "which_is": "Be between the sites. Nearest to the guest are 4 Te at 2.54 to 2.58 Å and 1 Zn at 3.16 Å."}}, "path": {"about": "Structures and energies here are r²SCAN's as relaxed, before the final single points, and energies count from form A. A letter stands for all of a form's copies by symmetry, and a hop may be taken either way. Up to five of the lowest forms are listed, with those on the path. Other atoms than those named may lie well off their sites.", "forms": {"A": {"r2SCAN_energy_eV": 0.0, "is": "Be on a site of Zn, with a displaced Zn atom 3.2 Å from it. Nearest to the guest are 4 Te at 2.47 to 2.56 Å."}, "B": {"r2SCAN_energy_eV": 0.03, "is": "Be between the sites. Nearest to the guest are 4 Te at 2.54 to 2.58 Å and 1 Zn at 3.16 Å."}, "C": {"r2SCAN_energy_eV": 0.09, "is": "Be between the sites. Nearest to the guest are 3 Te at 2.42 to 2.43 Å and 3 Zn at 2.88 to 2.89 Å."}, "D": {"r2SCAN_energy_eV": 0.38, "is": "Be on a site of Zn, with a displaced Zn atom 2.6 Å from it. Nearest to the guest are 4 Te at 2.43 to 2.54 Å and 1 Zn at 2.65 Å."}, "E": {"r2SCAN_energy_eV": 0.65, "is": "Be between the sites. Nearest to the guest are 1 Zn at 2.25 Å and 3 Te at 2.47 to 2.48 Å."}}, "hops": [{"hop": 1, "between": ["D", "A"], "largest_moves": "Zn by 2.6 Å", "r2SCAN_energies_along_it_eV": [0.38, 0.38, 0.37, 0.27, 0.22, 0.08, 0.01]}, {"hop": 2, "between": ["D", "E"], "largest_moves": "Zn by 2.4 Å and Be by 1.6 Å", "r2SCAN_energies_along_it_eV": [0.38, 0.46, 0.58, 0.63, 0.66, 0.68, 0.66]}, {"hop": 3, "between": ["B", "E"], "largest_moves": "Be by 2.5 Å", "r2SCAN_energies_along_it_eV": [0.03, 0.07, 0.08, 0.18, 0.55, 0.72, 0.67, 0.64], "is_the_highest": true}], "a_sequence_of_hops_that_repeats": [1, 2, 3, 3, 2, 1], "at_the_highest_saddle": "Nearest to the guest are 1 Zn at 2.33 Å and 2 Te at 2.42 Å."}, "r2SCAN_as_relaxed_by_sites_in_the_supercell_eV": {"64": 0.72, "128": 0.72, "64, for the larger cell's form and saddle": 0.72}, "structures": {"about": "The cells are the host's r²SCAN ones. The atoms are those within 4.5 Å of the guest, in Å from it, as r²SCAN relaxed them. The saddle needn't lie beside the lowest form.", "space_group": "F-43m (216)", "conventional_cell_ang": [[6.114, 0.0, 0.0], [0.0, 6.114, 0.0], [0.0, 0.0, 6.114]], "supercell_ang": [[0.0, 12.227, 12.227], [12.227, 0.0, 12.227], [12.227, 12.227, 0.0]], "lowest_form": ["Be 0.00 0.00 0.00", "Te -1.37 -1.45 -1.45", "Te -1.37 1.45 1.45", "Te 1.50 -1.47 1.47", "Te 1.50 1.47 -1.47", "Zn 3.20 0.00 0.00", "Zn -2.96 0.00 -3.02", "Zn -2.96 -3.02 0.00", "Zn -2.96 0.00 3.02", "Zn -2.96 3.02 0.00", "Zn 0.07 -3.03 -3.03", "Zn 0.07 3.03 3.03", "Zn 3.12 -3.15 0.00", "Zn 3.12 0.00 -3.15", "Zn 3.12 0.00 3.15", "Zn 3.12 3.15 0.00"], "highest_saddle": ["Be 0.00 0.00 0.00", "Zn -1.06 1.77 1.09", "Te -2.33 -0.10 -0.63", "Te 0.63 -0.10 2.33", "Te 0.66 2.78 -0.66", "Zn -0.77 -1.67 -2.32", "Zn 2.34 -1.68 0.79", "Te 0.69 -3.15 -0.68", "Zn 2.30 1.32 -2.29", "Te 0.71 -0.12 -3.81", "Te 3.81 -0.12 -0.70", "Zn -3.93 -1.71 0.92", "Zn -0.91 -1.71 3.93"]}, "warnings_in_any_run_including_those_set_aside": {"cutoff_below_recommended": "The cutoff of 420 eV is below the recommended 500 eV.", "neb_end_point": "The last end point is roughly 0.005 eV above its minimum, with a residual force of 0.0417 eV/Å, so the barrier from this end point is underestimated.", "lost_moment": "An atom or the cell lost its initial magnetic moment."}, "run_times": ["a first look at one charge, with several r²SCAN relaxations side by side, in our DFT code (65 atoms): 847 s on 16 vCPUs (AMD EPYC).", "a stretch of the search, which is many r²SCAN relaxations and elastic bands, in our DFT code, 7 runs (65 to 129 atoms): 1,621 to 6,413 s each on 16 vCPUs (AMD EPYC).", "r²SCAN single point, in our DFT code, 2 runs (65 atoms): 89 to 90 s each on 16 vCPUs (AMD EPYC).", "r²SCAN single point, at the higher cutoff and on the finer mesh, in our DFT code, 4 runs (129 atoms): 211 to 268 s each on 16 vCPUs (AMD EPYC).", "relaxations in r²SCAN and then in HSE06, in our DFT code, 3 runs (65 atoms): 348 to 532 s each on 16 vCPUs (AMD EPYC).", "elastic bands in r²SCAN and then in HSE06, with their ends' relaxations, in our DFT code (65 atoms): 901 s on 32 vCPUs (AMD EPYC).", "HSE06 single point, in our DFT code (65 atoms): 300 s on 16 vCPUs (AMD EPYC).", "r²SCAN single points that test a closed shell against spin-polarised states, in our DFT code (129 atoms): 1,126 s on 16 vCPUs (Intel Xeon).", "r²SCAN and HSE06 single points that test a closed shell against spin-polarised states, in our DFT code, 2 runs (65 atoms): 1,948 to 2,146 s each on 16 vCPUs (AMD EPYC)."]}